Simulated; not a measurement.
{"formula": "SrLaFe2O6", "space_group": "R32", "property": "optical response and colour of a metal", "method": {"name": "r²SCAN+U (U = 2.5 eV on Fe)", "program": "dft", "known_error": "In our tests on 21 metals, its reflectance near 633 nm missed the measured one by 4 percentage points in the median, but by 19 to 28 in copper, TiN and AuAl₂, and in an earlier test by 38 in VN."}, "notes": ["The spectrum is that of independent particles, without local fields or spin–orbit coupling. The free electrons' damping isn't calculated, but taken as 0.1 eV. The transitions between bands are smeared by 0.1 eV, and their lifetimes, which would smooth peaks and dips, are left out.", "A reflectance is a flat surface's at normal incidence, and the colour is that of its mirror reflection in daylight. They and ε are means over polarisations. The film is free-standing and has that mean ε, and the sunlight is AM1.5G. The sphere is far smaller than the wavelength, and a value for a range is a mean over photon energy.", "These are the figures of the magnetic order that is given, and can change much with that order. The plasma energy and colour can be far off if the moments are false. r²SCAN+U misplaces the f levels of La, so the transitions from or to them are unreliable.", "The lowest plasmon is taken as the first energy at which ε₁ rises through zero with an ε₂ under 2, or under 5 if that zero is sharp. The strongest peak of energy loss can lie far higher.", "The remaining notes are on the crystal's structure and ground state.", "r²SCAN+U can choose the wrong magnetic order, or give one to a crystal that really has none."], "caution": "The crystal's structure or ground state is in some doubt; see the notes after the results.", "values": {"unscreened_plasma_energy_of_free_electrons_eV": 2.5, "polarisation_of_plasmon_and_onset": "none, as they are those of the mean ε", "lowest_plasmon_eV": 1.31, "interband_onset_eV": null, "width_of_clear_window_above_plasmon_eV": 0.0, "reflectance_percent": {"450 nm": 21, "550 nm": 16, "633 nm": 14, "650 nm": 13}, "permittivity_at_633_nm": {"ε1": 4.4, "ε2": 1.6}, "interband_ε2": {"0.5 eV": 5.4, "0.75 eV": 5.4, "1 eV": 3.2, "1.25 eV": 1.5, "1.5 eV": 0.84, "2 eV": 1.6, "3 eV": 3.7, "5 eV": 1.4}, "colour_CIELAB": {"L*": 47, "a*": 0, "b*": -10, "C*": 10}, "sunlight_absorbed_by_an_opaque_piece_percent": 74, "daylight_through_a_10_nm_film_percent": 79, "width_of_hyperbolic_range_eV": 0.0, "absorption_of_a_small_sphere_in_water_um2_per_um3": {"400 to 700 nm": 7.0, "700 to 1350 nm": 16}, "mean_interband_ε2_from_800_to_2500_nm": 3.2}, "structure": {"cell": {"a": 5.524, "c": 13.387}, "sites": [["Sr", "3a", 0, 0, 0], ["La", "3b", 0, 0, 0.5], ["Fe", "6c", 0, 0, 0.2501], ["O", "9d", 0.4613, 0, 0], ["O", "9e", 0.5516, 0, 0.5]], "relaxed_in": "r²SCAN+U (U = 2.5 eV on Fe)", "starting_structure": "a calculated one from the Materials Project"}, "ground_state": {"method": "r²SCAN+U", "program": "dft", "energy_above_hull_meV_per_atom": 13, "magnetic_order": "ferromagnetic"}, "notes_on_the_results": {"notes": ["The free electrons' plasma energy is 2.50 eV (2.5 across c and 2.6 along c). With the transitions between bands, the lowest plasmon lies at 1.31 eV, where the mean ε₁ rises through zero and ε₂, with the free electrons' part, is 1.5. By axis, the lowest plasmons are: 1.30 eV across c and 1.34 eV along c.", "Up to 8 eV, the mean ε₂ of the transitions between bands has local peaks of 7.0 at 3.5 eV and 3.5 at 6.3 eV. It is already over 1 at 0.3 eV, the lowest energy that is looked at, so no onset is given. But it falls under 1 higher up. Counting only energies below 5 eV, it stays there longest from 1.39 eV, and that stretch ends at 1.71 eV. It is over 1 at the plasmon, so no clear window, in which it would stay under 1, opens there.", "Between 0.5 and 5 eV, a small sphere of it in water absorbs with its most prominent peak at 1.12 eV, where its cross-section for each volume is 37 μm² per μm³ and ε is −2.9 + 2.2i for the polarisation that absorbs most. The sphere's plasmon needs ε₁ near −3.5 and a small ε₂.", "The remaining notes are on the crystal's structure and ground state.", "Another structure of this formula, one built by analogy with a form of CaLaFe₂O₆, in space group P2_1/m, lies 6 meV per atom below the crystal.", "The Fe ions lie on a symmetry axis and, by a rough count from the net moment, may have their d level partly filled, and no run started from a Jahn–Teller distortion that alternates from ion to ion. So r²SCAN+U could have missed a gap that needs such a distortion, or an order of the orbitals or charges.", "The crystal comes out as a metal with its U, which suits insulators: a U favours moments, and an order of charges or orbitals that would open a gap can be missed."]}, "run_times": {"this_property": ["r²SCAN+U single point with independent-particle optics (10 atoms, 784 k-points, 116 bands, k·p interpolation between the k-points, spin-polarised): 76 s on 16 vCPUs (AMD EPYC)."]}}